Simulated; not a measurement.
{"formula": "Ir2ZnB2", "space_group": "I4/mmm", "property": "surface energy and work function", "of": {"face": "(1 0 3)", "termination": "B, with Ir at 0.32 Å beneath it as cut"}, "method": {"name": "r²SCAN on a slab", "program": "dft", "known_error": "In our r²SCAN tests, work functions were 0.2 eV too low on average and up to 0.7 (37 faces of 16 crystals), and five elements' mean surface energies within 21% of measurement; compounds' are untested."}, "notes": ["The surface stress is rough: in our test on one face of a metal, it went from 0.8 to 1.9 N/m with the mesh and the thickness.", "The slab is bare and stoichiometric. A learned potential (PET-OMat) chose its cut and starting positions, from which r²SCAN relaxed it. A reconstruction may have been missed, and no other thickness was tried.", "The values leave out spin–orbit coupling."], "structure": {"cell": {"a": 2.967, "c": 12.607}, "sites": [["Ir", "4e", 0, 0, 0.3729], ["Zn", "2a", 0, 0, 0], ["B", "4d", 0, 0.5, 0.25]], "relaxed_in": "r²SCAN", "starting_structure": "a measured one from the Crystallography Open Database", "slab": {"atoms": 30, "thickness_A": 14.5, "surface_cell": {"a": 2.97, "b": 7.86, "gamma": 100.9}}}, "values": {"surface_energy_J_per_m2": 1.73, "work_function_eV": 4.44, "tensile_surface_stress_averaged_over_directions_N_per_m": 0.4, "outer_atoms_move_out_from_slab_middle_A": {"B": -0.29}}, "ground_state": {"method": "r²SCAN", "program": "dft", "energy_above_hull_meV_per_atom": 0, "magnetic_order": "none"}, "notes_on_the_results": {"notes": ["The cut breaks 17.5 Ir–Zn (2.64 Å), 8.7 B–B (2.10 Å), 8.7 Ir–B (2.15 Å), 8.7 Ir–Ir (2.97 Å) and 4.4 Zn–Zn (2.97 Å) bonds per nm², for the two new faces together."]}, "run_times": {"this_property": ["The learned potential PET-OMat, first guess at the structure, which DFT may not use (5 atoms): 7 s on 4 vCPUs (AMD EPYC).", "The learned potential PET-OMat, screening and relaxations of candidate slabs, 3 runs (at most 112 atoms): from 36 s (1 face) to 2.6 min (13 faces) on 16 vCPUs, summing to 3.9 min.", "r²SCAN relaxation in a fixed cell, 3 runs (cell with vacuum): from 74 s (60 atoms, 39 k-points, 6 steps) to 2.0 min (30 atoms, 65 k-points, 11 steps) on 16 vCPUs (Intel Xeon), summing to 5.0 min.", "r²SCAN relaxation in a fixed cell (10 atoms, 169 k-points, cell with vacuum, 4 steps): 13 s on 4 vCPUs (AMD EPYC).", "r²SCAN single point, 4 runs: from 36 s (10 atoms, 2,185 k-points) to 2.6 min (30 atoms, 171 k-points, cell with vacuum) on 16 vCPUs (Intel Xeon), summing to 7.1 min.", "r²SCAN single point, 4 runs: from 18 s (10 atoms, 361 k-points, cell with vacuum) to 40 s (5 atoms, 3,933 k-points) on 4 vCPUs (AMD EPYC), summing to 2.0 min.", "Together these used 4.4 vCPU-hours.", "These runs were for 4 cuts of its faces together."]}}